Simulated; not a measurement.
{"formula": "Cs2CdP2O7", "space_group": "Pnma", "property": "refractive index and optical absorption", "method": {"name": "r²SCAN by independent particles, moved to HSE06's gap, without excitons, local fields, phonons or spin–orbit coupling", "program": "dft", "known_error": "In our tests on 54 crystals with direct gaps over 1.2 eV, it missed the refractive index measured below the gap by 3% on average, while Abbe numbers were about a quarter too high, and absorption near the edge was often only half the measured."}, "notes": ["The remaining notes are on the crystal's structure and ground state.", "The gap in r²SCAN is typically 20 to 30% too narrow, by our tests."], "values": {"refractive_index_at_long_wavelengths": 1.58, "electronic_permittivity": 2.5, "refractive_index_at_589_nm": 1.59, "refractive_index_at_589_nm_by_polarisation": {"along a": 1.59, "along b": 1.6, "along c": 1.6}, "birefringence_at_long_wavelengths": 0.009, "birefringence_at_589_nm": 0.009, "abbe_number": 66, "onset_of_direct_absorption_at_1_per_μm_eV": 6.11, "onset_above_band_gap_eV": 0.79, "onset_of_direct_absorption_at_10_per_μm_eV": 7.19, "direct_absorption_at_589_nm_per_μm": 0, "efficiency_of_an_ideal_solar_cell_0.5_μm_thick_by_direct_absorption_percent": 0.0}, "structure": {"cell": {"a": 16.369, "b": 5.532, "c": 10.029}, "sites": [["Cs", "4c", 0.0777, 0.25, 0.1468], ["Cs", "4c", 0.3926, 0.25, 0.0331], ["Cd", "4c", 0.3094, 0.25, 0.3911], ["P", "4c", 0.0893, 0.25, 0.7659], ["P", "4c", 0.2679, 0.25, 0.7331], ["O", "4c", 0.024, 0.25, 0.6604], ["O", "4c", 0.1748, 0.25, 0.6775], ["O", "4c", 0.3204, 0.25, 0.6082], ["O", "8d", 0.0916, 0.021, 0.8502], ["O", "8d", 0.2196, 0.5219, 0.3157]], "relaxed_in": "r²SCAN", "starting_structure": "a calculated one from the Materials Project"}, "ground_state": {"method": "r²SCAN", "program": "dft", "energy_above_hull_meV_per_atom": 0, "magnetic_order": "none"}, "notes_on_the_results": {"notes": ["Every transition is moved up by 1.14 eV, which makes the least direct gap 5.32 eV, as in HSE06. That is also its band gap.", "The transition across r²SCAN's least direct gap, at Γ, is forbidden or nearly so: its Kane energy 2|p|²/m is under 0.01 eV. The first transition at that point whose mean Kane energy is 1 eV or more lies 1.66 eV higher.", "Direct absorption that is under 1 per μm, but can still matter in a thick piece, begins at the least direct gap of 5.32 eV.", "Some polarisation reaches 1 per μm at 6.04 eV, and at 6.51 eV all of them do, a spread of 0.48 eV. By axis, it is first reached at 6.51 eV along a, 6.04 eV along b and 6.18 eV along c.", "Up to 12 eV, the mean ε₂, smoothed by 0.1 eV, has a peak of 2.0 at 10.5 eV.", "The onsets share the error of HSE06's gap. In our tests on crystals other than halides to which it gave 4 to 6 eV, HSE06 missed 14 measured band gaps by 0.4 eV on average, nearly always too narrow, and 28 edges of absorption by as much, either way."]}, "run_times": {"this_property": ["HSE06 single point with band energies (48 atoms, 6 k-points, bands at 6 k-points): 45 s on 32 vCPUs (AMD EPYC).", "r²SCAN single point with independent-particle optics (48 atoms, 24 k-points, 12-point k-mesh for the optics, 356 bands, k·p interpolation between the k-points): 67 s on 16 vCPUs (AMD EPYC).", "r²SCAN single point with independent-particle optics (48 atoms, 24 k-points, 1 k-point for the optics, 94 empty bands): 41 s on 16 vCPUs (AMD EPYC).", "Together these used 53 vCPU-minutes."]}}